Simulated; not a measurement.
{"formula": "HfWO4", "space_group": "Cmmm", "property": "infrared spectrum", "method": {"name": "r²SCAN+U (U = 3 eV on W), from the harmonic vibrations at Γ and the Born charges, with those charges from Berry phases, and with the electronic permittivity in HSE06", "program": "dft", "known_error": "In our tests of r²SCAN on 200 measured infrared and Raman lines of 41 crystals, half of the frequencies were within 1.6% and nine in ten within 7%, soft ones worst, but no intensity was compared with a measurement; none of those tests was on a magnet."}, "notes": ["In our tests HSE06's electronic permittivity was 5% below the measured one in MnO, and 7 to 25% below PBEsol+U's in four oxides.", "By symmetry, the optical modes are 2Ag + 2B1g + B2g + B3g, seen in Raman spectra alone; and 3B1u + 3B2u + 3B3u, seen in infrared spectra alone.", "Only a few kinds of bond are examined in naming a mode's motion, so it may also stretch others.", "The magnetic order has less symmetry than the atoms, and the modes are averaged over its domains, so any splitting that it causes is left out.", "The lines are at their harmonic, transverse frequencies. Stability away from Γ wasn't calculated. Intensities are areas, averaged over directions and for a mole of the formula as it's written. A relative one has the largest as 100, and is null where symmetry forbids the line. Brackets give the direction of the field that is absorbed. Only the main shares of the kinetic energy are given.", "The values leave out spin–orbit coupling.", "The remaining notes are on the crystal's structure and ground state.", "The gap in r²SCAN+U may be too narrow, but a U on Mo or W can also open a gap in a crystal that is really a metal.", "The magnetic orders were compared without spin–orbit coupling, which is strong on W, and can change which is lowest.", "r²SCAN+U can choose the wrong magnetic order, or give one to a crystal that really has none."], "caution": "Some of these results are doubtful; see the notes after them.", "structure": {"cell": {"a": 6.707, "b": 6.792, "c": 3.211}, "sites": [["Hf", "2a", 0, 0, 0], ["W", "2c", 0.5, 0, 0.5], ["O", "4h", 0.1996, 0, 0.5], ["O", "4i", 0, 0.3049, 0]], "relaxed_in": "r²SCAN+U (U = 3 eV on W)", "starting_structure": "a calculated one from the Alexandria database"}, "values": {"infrared_active_lines": 9, "strongest_line_cm-1": 330, "its_intensity_km_per_mol": 2236, "total_intensity_km_per_mol": 7393, "highest_polar_longitudinal_frequency_cm-1": 746, "lines": [{"frequency_cm-1": 110, "symmetry": "B1u (∥ c)", "relative_intensity": 3, "raman_active": false, "kinetic_energy": "Hf 53%, W 41%"}, {"frequency_cm-1": 135, "symmetry": "B1g", "relative_intensity": null, "raman_active": true, "kinetic_energy": "O 100%"}, {"frequency_cm-1": 205, "symmetry": "B3u (∥ a)", "relative_intensity": 19, "raman_active": false, "kinetic_energy": "Hf 46%, O 43%"}, {"frequency_cm-1": 215, "symmetry": "B2u (∥ b)", "relative_intensity": 11, "raman_active": false, "kinetic_energy": "Hf 58%, W 35%"}, {"frequency_cm-1": 235, "symmetry": "B2u (∥ b)", "relative_intensity": 25, "raman_active": false, "kinetic_energy": "O 83%, W 17%"}, {"frequency_cm-1": 261, "symmetry": "B3u (∥ a)", "relative_intensity": 20, "raman_active": false, "kinetic_energy": "O 45%, W 44%"}, {"frequency_cm-1": 330, "symmetry": "B1u (∥ c)", "relative_intensity": 100, "raman_active": false, "kinetic_energy": "O 85%", "motion": "stretches Hf–O and W–O"}, {"frequency_cm-1": 376, "symmetry": "B1g", "relative_intensity": null, "raman_active": true, "kinetic_energy": "O 100%"}, {"frequency_cm-1": 432, "symmetry": "B1u (∥ c)", "relative_intensity": 3, "raman_active": false, "kinetic_energy": "O 95%", "motion": "stretches W–O"}, {"frequency_cm-1": 452, "symmetry": "B3u (∥ a)", "relative_intensity": 87, "raman_active": false, "kinetic_energy": "O 97%", "motion": "stretches W–O and Hf–O"}, {"frequency_cm-1": 475, "symmetry": "B2g", "relative_intensity": null, "raman_active": true, "kinetic_energy": "O 100%", "motion": "stretches Hf–O"}, {"frequency_cm-1": 537, "symmetry": "B2u (∥ b)", "relative_intensity": 63, "raman_active": false, "kinetic_energy": "O 95%", "motion": "stretches Hf–O and W–O"}, {"frequency_cm-1": 635, "symmetry": "Ag", "relative_intensity": null, "raman_active": true, "kinetic_energy": "O 100%", "motion": "stretches Hf–O and W–O"}, {"frequency_cm-1": 803, "symmetry": "Ag", "relative_intensity": null, "raman_active": true, "kinetic_energy": "O 100%", "motion": "stretches W–O and Hf–O"}, {"frequency_cm-1": 1056, "symmetry": "B3g", "relative_intensity": null, "raman_active": true, "kinetic_energy": "O 100%", "motion": "stretches W–O"}]}, "ground_state": {"method": "r²SCAN+U", "program": "dft", "energy_above_hull_meV_per_atom": 67, "magnetic_order": "antiferromagnetic"}, "notes_on_the_results": {"notes": ["Those differ slightly, which adds to the error of any difference between the runs, and can by itself fail a check.", "The second strongest line, at 452 cm⁻¹, is 87% as strong as the strongest, so a small error could make them change places.", "The Born charges, as means over directions and each element's atoms, are 5.83 for Hf, 5.05 for W and −2.72 for O. A line's dipole needn't follow from the mean Born charges, since their principal values run from 3.73 to 5.86 for W and from −4.36 to −1.15 for O.", "The remaining notes are on the crystal's structure and ground state.", "A U works against bonds between atoms of Mo or W, and favours moments in their place. In this crystal, atoms of Mo or W have moments, and their polyhedra share edges or faces. Not all such neighbours really bond. But if these do, their moments, their couplings and the gap may be false, and a form with shorter bonds may be more stable. An oxide may also seem much more stable than it is: of 36 with such moments, the U lowered the energy above the hull in 28, and by over 100 meV per atom in 11."]}, "run_times": {"this_property": ["r²SCAN+U finite-difference Γ-point phonons with their ground state (12 atoms, 180 k-points, spin-polarised): 7.3 min on 16 vCPUs (AMD EPYC).", "r²SCAN+U single point with Berry-phase polarisation, 5 runs (12 atoms, 7×7×7 k-mesh, spin-polarised): 67 s to 3.7 min each on 16 vCPUs (Intel Xeon), summing to 12 min.", "r²SCAN+U single point with Berry-phase polarisation, 8 runs (12 atoms, 7×7×7 k-mesh, spin-polarised): 36 s to 2.0 min each on 16 vCPUs, summing to 9.3 min.", "HSE06 single point (12 atoms, 60 k-points, spin-polarised): 4.3 min on 16 vCPUs (AMD EPYC).", "HSE06 DFPT permittivity and Born charges with their ground state (12 atoms, 60 k-points, further k-points of its own for the field's response, spin-polarised): 18 min on 32 vCPUs (Intel Xeon).", "Together these used 19 vCPU-hours."]}}